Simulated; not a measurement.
{"formula": "K4Na3AgCl8", "space_group": "R-3m", "property": "Bader charges", "method": {"name": "r²SCAN+rVV10, with Bader's analysis of the density", "program": "our DFT code", "known_error": "In our tests on over 100 crystals, our DFT code's and VASP's mean charges of an element differed by 0.01 e in the median, and by about 0.3 e at most, in perchlorates, where our DFT code's match a calculation with all the electrons."}, "notes": ["A Bader charge is not an oxidation state: in a salt it's usually smaller, and in an alloy it also counts how the atoms share the space.", "Our own script averages the atoms' charges, and gives any maximum of the density on a bond between two like atoms of a non-metal or metalloid to those atoms.", "The remaining notes are on the crystal's structure and ground state.", "r²SCAN+rVV10 puts Cu's and Ag's filled d levels too high, so such a compound's gap is typically 1 to 2 eV too narrow, and can close."], "structure": {"cell": {"a": 8.284, "c": 20.545}, "sites": [["K", "3a", 0, 0, 0], ["K", "9e", 0.5, 0, 0], ["Na", "9d", 0.5, 0, 0.5], ["Ag", "3b", 0, 0, 0.5], ["Cl", "6c", 0, 0, 0.2405], ["Cl", "18h", 0.1662, 0.8338, 0.5733]], "relaxed_in": "r²SCAN+rVV10", "starting_structure": "a calculated one from the Alexandria database"}, "values": {"mean_charges_e": {"K": 0.84, "Na": 0.88, "Ag": 0.61, "Cl": -0.83}, "mean_basin_volumes_Å3": {"K": 20.3, "Na": 9.4, "Ag": 20.8, "Cl": 34.6}}, "ground_state": {"method": "r²SCAN+rVV10", "program": "our DFT code", "energy_above_hull_meV_per_atom": 23, "magnetic_order": "none"}, "notes_on_the_results": {"notes": ["The remaining notes are on the crystal's structure and ground state.", "The crystal's relaxation began in space group C2/m with 16 atoms in the primitive cell, and ended within 0.03 Å of the higher symmetry of space group R-3m."]}, "run_times": {"this_property": ["Our DFT code, r²SCAN+rVV10 single point with Bader charges (16 atoms, 120 k-points): 24 s on 16 vCPUs (Intel Xeon)."]}}